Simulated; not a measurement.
{"formula": "Cs4In3PuBr12", "space_group": "Im-3m", "property": "orbital make-up of the electronic states", "method": {"name": "r²SCAN+U (U = 1 eV on Pu), with Löwdin's projections of the states", "program": "dft", "known_error": "We haven't tested it with a U on an f shell, and without a U another choice of orbitals often changes a share by 10 to 60% of itself, and typically moves a centre by 0.1 eV, or by 0.3 for an early metal's d and 0.7 for a metal's p."}, "notes": ["The DFT code projects the states on free atoms' orbitals, made orthogonal by Löwdin's method, and our own script averages over energy, so counts and shares are approximate.", "A shell's centre is the mean energy of the middle 80% of its filled states, over all its element's atoms, and its marks are the means around their 10% and 90% points. Its count includes its share of the bonds, so a formally empty shell has one too.", "Energies are from the Fermi level, and states are counted down to −12 eV, or −17 for Cs 5p, In 5s, In 5p, Pu 6d and Br 4p. A shell may have gaps between its marks, so its centre is a mean and needn't be a level. Weight in a distant band can pull a mark far out, and the centre too.", "The U lowers the filled states of the shell that it acts on and raises the empty ones, so these figures depend on its size.", "In reality the 5f states of Pu are much changed by spin–orbit coupling and by correlation, which are left out, so their figures are only a rough guide.", "Densities of states are of both spins, and are converged to about 5%, except beside narrow peaks and in dips. Those at the Fermi level are averaged over about 0.1 eV, so beside a steep edge they take in its tail.", "The empty d shell of Cs isn't projected on, though those of Ca, Sr and Ba are. So the other atoms' figures take in part of that weight, and can read up to about a fifth higher than they would beside one of those three.", "The rest of the states lies in shells that aren't named, such as most elements' outer s, or in no orbital, as between the atoms. Most metals' empty p shells aren't projected on, so their neighbours' counts and shares take in part of that weight.", "The d shell of Pu is wide enough to take in part of the neighbours' states, so its weight in the filled states and at the Fermi level can be too high.", "These states are calculated without spin–orbit coupling, which would split Br 4p, Cs 5p and In 5p.", "The remaining notes are on the crystal's structure and ground state.", "The ground state's moments on plutonium are the spins alone, without the orbital moments that spin–orbit coupling brings. The real moments on plutonium, and their order, may be quite different, and in many such metals they vanish.", "r²SCAN+U can choose the wrong magnetic order, or give one to a crystal that really has none."], "caution": "The crystal's structure or ground state is in some doubt; see the notes after the results.", "values": {"filled_shells": {"Cs 5p": {"electrons_per_atom": 6.0, "centre_eV": -9.38, "lower_mark_eV": -9.4, "upper_mark_eV": -9.4}, "In 5s": {"electrons_per_atom": 1.5, "centre_eV": -4.15, "lower_mark_eV": -7.9, "upper_mark_eV": -0.6}, "In 5p": {"electrons_per_atom": 1.2, "centre_eV": null, "lower_mark_eV": null, "upper_mark_eV": -2.6}, "Pu 6d": {"electrons_per_atom": 2.0, "centre_eV": null, "lower_mark_eV": null, "upper_mark_eV": -3.5}, "Pu 5f": {"electrons_per_atom": 5.3, "centre_eV": -2.08, "lower_mark_eV": -3.7, "upper_mark_eV": -1.5}, "Br 4p": {"electrons_per_atom": 5.4, "centre_eV": -3.65, "lower_mark_eV": -5.1, "upper_mark_eV": -2.8}}, "states_at_the_fermi_level_per_eV_per_atom": 0.08, "mean_states_per_eV_per_atom_in_ranges_from_the_fermi_level": {"−1.5 to 0 eV": 0.12, "−0.3 to 0 eV": 0.069, "0 to 0.3 eV": 0.13, "0 to 1.5 eV": 0.13}, "shares_at_the_fermi_level_percent": {"In 5s": 41, "Br 4p": 31, "Pu 5f": 11, "In 5p": 9, "Pu 6d": 2, "the rest": 6}, "states_at_the_fermi_level_per_eV_per_atom_of_its_element": {"In 5s": 0.22, "In 5p": 0.047, "Pu 6d": 0.026, "Pu 5f": 0.18, "Br 4p": 0.042}}, "structure": {"cell": {"a": 11.623}, "sites": [["Cs", "8c", 0.25, 0.25, 0.25], ["In", "6b", 0, 0.5, 0.5], ["Pu", "2a", 0, 0, 0], ["Br", "12d", 0.25, 0, 0.5], ["Br", "12e", 0.2444, 0, 0]], "relaxed_in": "r²SCAN+U (U = 1 eV on Pu)", "starting_structure": "a calculated one from the Alexandria database"}, "ground_state": {"method": "r²SCAN+U", "program": "dft", "energy_above_hull_meV_per_atom": 48, "magnetic_order": "antiferromagnetic", "kind_of_order_is_decided_in_this_method": false}, "notes_on_the_results": {"notes": ["Part of In 5p lies far down, among the s bands, which pull its lower mark down to −15.9 eV, and can pull its centre too, which comes out at −6.96 eV, so neither is given as a value.", "Part of Pu 6d lies far down, among the s bands, which pull its lower mark down to −16.2 eV, and can pull its centre too, which comes out at −6.48 eV, so neither is given as a value.", "Within 1.5 eV of the Fermi level the density of states, per eV and atom and averaged over about 0.1 eV, is highest (0.43) at +0.50 eV. It stays above half of that from +0.28 to +0.68 eV. Within 1.5 eV of the Fermi level it is lowest (0.000) at the upper end of that range.", "The remaining notes are on the crystal's structure and ground state.", "The magnetic order is undecided, since the lowest states are too close to rank with confidence.", "An order of the f orbitals shifts atoms by up to 0.02 Å, which is averaged out in the structure that is given.", "The electrons with a U may settle in several states, and this is the lowest that a search found in this cell.", "The crystal comes out as a metal with its U, which suits insulators: a U favours moments, and an order of charges or orbitals that would open a gap can be missed."]}, "run_times": {"this_property": ["r²SCAN+U single point with density of states (40 atoms, 48 k-points, 196-point k-mesh for the density of states, spin-polarised): 13 min on 16 vCPUs (Intel Xeon)."]}}